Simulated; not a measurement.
{"formula": "Li4Fe3Cr3Sn2O16", "space_group": "P1", "property": "magnetic ground state among collinear orders", "method": {"name": "r²SCAN+U (U = 2.5 eV on Fe and 1 eV on Cr)", "program": "dft", "known_error": "On oxides and halides with a U in our tests, it told rightly whether a magnet has a net moment or is an antiferromagnet in 158 of 184, missed measured ordered moments by 0.3 μB on average, and gave an order to 10 of 11 that really have none. Its competing phases and elements may have used any of our builds. Put on one zero, their energies agreed within 0.13 meV per atom in nine of ten, but about one magnetic run in fifty ended in another state."}, "notes": ["The moments are spins alone, and a site's is that within a sphere whose radius is about 0.4 of its atom's shortest bond.", "A label such as Fe1 counts that element's sites, in the structure's order.", "The values with spin–orbit coupling rest on a further run, with no atom moved and the spins started along c. All the others leave it out.", "In our tests on oxides, the gap in r²SCAN with a U missed measured ones by 0.5 eV on average, and was about as often too wide as too narrow."], "caution": "Some of these results are doubtful; see the notes after them.", "values": {"magnetic_order": "antiferromagnetic", "kind_of_order_is_decided_in_this_method": true, "net_moment_μB_per_formula_unit": 0.0, "site_moments_μB": {"Fe1": [3.98, -3.98], "Fe2": [3.91, -3.91], "Fe3": [3.93, -3.93], "Cr1": [1.81, -1.81], "Cr2": [1.81, -1.81], "Cr3": [2.38, -2.38], "O2": [0.11, -0.11], "O3": [0.08, -0.08], "O4": [0.16, -0.16], "O5": [0.05, -0.05], "O7": [0.1, -0.1], "O8": [0.08, -0.08], "O11": [0.07, -0.07], "O12": [0.1, -0.1], "O13": [0.11, -0.11], "O15": [0.15, -0.15], "O16": [0.03, -0.03]}, "with_spin_orbit": {"sizes_of_spin_moments_μB": {"Fe": 3.94, "Cr": {"from": 1.81, "to": 2.38}, "O": {"from": 0.01, "to": 0.16}}}, "without_it_on_the_same_k_points": {"sizes_of_spin_moments_μB": {"Fe": 3.94, "Cr": {"from": 1.81, "to": 2.38}, "O": {"from": 0.01, "to": 0.16}}}, "list_of_orders": [{"order": "the ground state's order (spins opposed in none of the Cr1–Fe2 pairs at 2.89 Å, all of the Fe1–Fe2 pairs at 2.90 Å, all of the Cr3–Fe3 pairs at 2.90 Å, none of the Fe1–Fe3 pairs at 5.06 Å and all of the Cr3–Fe2 pairs at 5.07 Å)", "energy_meV_per_magnetic_atom": -12.1}, {"order": "spins opposed in none of the Cr1–Fe2 pairs at 2.89 Å, all of the Fe1–Fe2 pairs at 2.90 Å, all of the Cr3–Fe3 pairs at 2.90 Å, all of the Fe1–Fe3 pairs at 5.06 Å and all of the Cr3–Fe2 pairs at 5.07 Å", "energy_meV_per_magnetic_atom": -11.9}, {"order": "spins opposed in none of the Cr1–Fe2 pairs at 2.89 Å, all of the Fe1–Fe2 pairs at 2.90 Å, all of the Cr3–Fe3 pairs at 2.90 Å, none of the Fe1–Fe3 pairs at 5.06 Å and none of the Cr3–Fe2 pairs at 5.07 Å", "energy_meV_per_magnetic_atom": -11.8}, {"order": "parallel spins", "energy_meV_per_magnetic_atom": 0}, {"order": "spins opposed in all of the Cr1–Fe2 pairs at 2.89 Å, none of the Fe1–Fe2 pairs at 2.90 Å, none of the Cr3–Fe3 pairs at 2.90 Å, all of the Fe1–Fe3 pairs at 5.06 Å and all of the Cr3–Fe2 pairs at 5.07 Å", "energy_meV_per_magnetic_atom": 6.7}, {"order": "Cr opposed to Fe (spins opposed in all of the Cr1–Fe2 pairs at 2.89 Å, none of the Fe1–Fe2 pairs at 2.90 Å, all of the Cr3–Fe3 pairs at 2.90 Å, none of the Fe1–Fe3 pairs at 5.06 Å and all of the Cr3–Fe2 pairs at 5.07 Å)", "energy_meV_per_magnetic_atom": 10.0}]}, "structure": {"cell": {"a": 5.891, "b": 5.886, "c": 9.619, "alpha": 89.93, "beta": 90.47, "gamma": 119.98}, "sites": [["Li", "1a", 0, 0, 0], ["Li", "1a", 0.0039, 1.0091, 0.5011], ["Li", "1a", 0.3439, 0.6668, 0.5993], ["Li", "1a", 0.6856, 0.3488, 0.0972], ["Fe", "1a", 0.183, 0.3465, 0.2787], ["Fe", "1a", 0.1703, 0.8327, 0.2833], ["Fe", "1a", 0.3469, 0.1805, 0.7844], ["Cr", "1a", 0.6656, 0.8435, 0.2758], ["Cr", "1a", 0.8297, 0.167, 0.7747], ["Cr", "1a", 0.8406, 0.6632, 0.7797], ["Sn", "1a", 0.3426, 0.6729, 0.0012], ["Sn", "1a", 0.6759, 0.3403, 0.5025], ["O", "1a", 0.0496, 0.5339, 0.155], ["O", "1a", 0.1606, 0.3247, 0.8957], ["O", "1a", 0.1716, 0.8488, 0.8952], ["O", "1a", 0.3288, 0.1609, 0.3971], ["O", "1a", 0.3658, 0.6831, 0.3875], ["O", "1a", 0.5098, 0.977, 0.1578], ["O", "1a", 0.4999, 0.5308, 0.153], ["O", "1a", 0.526, 0.4834, 0.6569], ["O", "1a", 0.5381, 0.0368, 0.6585], ["O", "1a", 0.6848, 0.8419, 0.8912], ["O", "1a", 0.6909, 0.3327, 0.8866], ["O", "1a", 0.8459, 0.1689, 0.3928], ["O", "1a", 0.8405, 0.6862, 0.3954], ["O", "1a", 0.9752, 0.4842, 0.6557], ["O", "1a", 0.9932, 0.9968, 0.1864], ["O", "1a", 0.9979, 0.0062, 0.6882]], "relaxed_in": "r²SCAN+U (U = 2.5 eV on Fe and 1 eV on Cr)", "starting_structure": "a calculated one from the Materials Project"}, "ground_state": {"method": "r²SCAN+U", "program": "dft", "energy_above_hull_meV_per_atom": 44}, "notes_on_the_results": {"notes": ["By their coarse meshes of k-points, the list's energies can be several meV off.", "Spins are opposed in all of the Cr3–Fe3 pairs at 2.88 Å and in all of the Cr1–Fe1 pairs at 2.89 Å.", "This is the lowest state found from 59 collinear starts. The list's distances and energies, per Fe or Cr atom, are from rougher runs with fewer k-points, on the structure relaxed from parallel spins. With the two compared states relaxed and with the full k-points, this state lies 13.8 meV per Fe or Cr atom below parallel spins. The list leaves out further states, from −11.6 up.", "The electrons with a U may settle in several states, and this is the lowest that a search found in this cell."]}}